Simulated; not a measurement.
{"material": "amorphous ScTaO₄ on monolayer MoS₂", "family": "amorphous insulators on monolayer channels", "design": {"channel": "MoS2", "host": "Ta", "guest": "Sc", "share": 0.5, "nitrogen": 0}, "what": "one periodic stack of amorphous ScTaO₄ and monolayer MoS₂, with two interfaces", "formula": "Mo12Sc19Ta19H8O80S24", "method": "A stack is periodic, with one perfect trigonal prismatic sheet of 12 formula units between the two faces of a film of the insulator. The film was melted and quenched alone by the learned potential PET-MAD, with every mass set to 25 u, and four hydrogens on each face, which extra anions balance (two H₂O in an oxide). Restraints kept it within 21 Å, the anions apart, and each hydrogen on an anion near its face. That potential, with D3's dispersion, laid the sheet on the film and set the stack's height. Then r²SCAN+rVV10 relaxed its atoms for up to about eight steps at Γ, and r²SCAN at one other k-point lined up the sheet and the film's middle by the potentials at their atoms. The insulator's edges are medians over 6 cells of the glass alone, which PET-MAD quenched and r²SCAN relaxed. They are from PBE0 with 1/ε∞ of exact exchange, in one snapshot of PET-MAD's zero-point and 300 K vibrations. The sheet is cut from the 2H crystal, as r²SCAN+rVV10 relaxes that. Its edges are the free sheet's in HSE06, each moved as spin–orbit coupling moves r²SCAN's. The code is our DFT code, but for the crystal, the spin–orbit shifts and the glass's ε∞, which are VASP's.", "check_against_measurements": {"summary": "This method failed its check, against 20 barriers for holes by photoemission on MoS₂ and WS₂ of one or more layers. A change of insulator was 1.31 eV off (root mean square), where 0.5 was allowed and predicting no change gives 1.28. The values were 1.0 eV off, and the worst, one each of TiO₂ and ZnO, 2.5 eV. Three changes of channel on silica were 0.95 eV off, against 0.57. Six conduction edges by internal photoemission were from 0.4 eV too low to 1.4 eV too high. These figures are from before hydrogen was tethered to the anions in the melt. The channel's gap, which the barrier for electrons subtracts, is unchecked, as are the density, the permittivity and the bonds.", "properties": {}}, "caveats": ["The barriers rest on the dipoles of the film's faces, which the potential and the assumed amount of hydrogen set, and the standard errors leave that out. The potential feels no long-range field, and nothing keeps a film unpolarised. So a stack's barriers are for the film's middle, between faces whose own can differ by 2 eV. An insulator that is grown on a sheet may meet it quite differently, and its screening of the sheet's gap isn't included.", "A stack has a gap if r²SCAN gives it over 0.3 eV at its one k-point. The others are averaged in, and the mean is unsound if they are the majority.", "By our own rule, a cell is partly crystallised if its cations' strongest Bragg peak is over half a perfect crystal's. Glassy ones have 0.15 to 0.4 of it, and some lie between.", "The hybrid's gaps of these glasses can miss those of real films by about 2 eV either way. Silica's is 9.9 eV against a measured 8.9 (Afanas'ev and Stesmans, 2000).", "The quick quench leaves defects in some films, such as molecules of water, or silicon with under four anions."], "this_stack": {"electron_barrier_ev": 1.43, "hole_barrier_ev": 2.229, "r2scan_gap_at_one_k_point_ev": 2.136}, "mean_of_all_stacks": {"electron_barrier_ev": 1.672, "hole_barrier_ev": 1.987, "percent_with_a_gap": 100.0}, "partly_crystallised": false, "strongest_bragg_peak_of_the_cations": 0.299, "closest_pair_across_without_hydrogen": {"atoms": "S–O", "angstrom": 2.97}, "hydrogens_on_no_anion": 0, "quench_ps": 15.0, "structure_from_learned_potential": {"lattice_angstrom": [[11.0, 0.0, 0.0], [-5.5, 9.526, 0.0], [0.0, 0.0, 25.009]], "sites_fractional": [["Mo", 0.1687, 0.6745, 0.0677], ["S", 0.8373, 0.3426, 0.0052], ["S", 0.8364, 0.3429, 0.1296], ["Mo", 0.3368, 0.0089, 0.0688], ["S", 0.0032, 0.6764, 0.0057], ["S", 0.0023, 0.6737, 0.1302], ["Mo", 0.1696, 0.1765, 0.0695], ["S", 0.8372, 0.8416, 0.0059], ["S", 0.8348, 0.8415, 0.1302], ["Mo", 0.3358, 0.5083, 0.0681], ["S", 0.0043, 0.1755, 0.0063], ["S", 0.001, 0.1757, 0.1307], ["Mo", 0.5024, 0.8411, 0.0673], ["S", 0.1697, 0.5084, 0.0058], ["S", 0.1693, 0.5089, 0.1301], ["Mo", 0.5033, 0.3425, 0.0682], ["S", 0.1698, 0.0101, 0.0083], ["S", 0.1696, 0.0086, 0.1314], ["Mo", 0.6699, 0.6746, 0.0676], ["S", 0.3356, 0.3413, 0.0065], ["S", 0.3378, 0.3439, 0.1308], ["Mo", 0.8369, 0.0083, 0.0677], ["S", 0.5025, 0.6739, 0.0055], ["S", 0.5036, 0.6748, 0.1295], ["Mo", 0.6705, 0.1762, 0.0673], ["S", 0.3352, 0.8424, 0.0058], ["S", 0.335, 0.8407, 0.1297], ["Mo", 0.8362, 0.5086, 0.0674], ["S", 0.502, 0.1754, 0.0059], ["S", 0.5052, 0.1766, 0.1302], ["Mo", 0.0021, 0.841, 0.0688], ["S", 0.6689, 0.5079, 0.0054], ["S", 0.6705, 0.5089, 0.1299], ["Mo", 0.0029, 0.3423, 0.0679], ["S", 0.6702, 0.0083, 0.0052], ["S", 0.6705, 0.0094, 0.1287], ["O", 0.1309, 0.719, 0.3353], ["O", 0.5663, 0.1761, 0.3363], ["O", 0.3079, 0.6551, 0.7603], ["O", 0.5001, 0.4065, 0.3054], ["O", 0.3886, 0.0803, 0.2582], ["Sc", 0.0741, 0.1338, 0.5763], ["Sc", 0.7915, 0.8551, 0.7681], ["O", 0.9269, 0.676, 0.6515], ["Ta", 0.2454, 0.4783, 0.5406], ["Sc", 0.0337, 0.8831, 0.6713], ["Ta", 0.9721, 0.5435, 0.3474], ["O", 0.4517, 0.663, 0.3819], ["Ta", 0.5201, 0.2735, 0.4541], ["O", 0.4386, 0.9415, 0.73], ["Ta", 0.4598, 0.8996, 0.4764], ["O", 0.2083, 0.6053, 0.5881], ["O", 0.5079, 0.4965, 0.6957], ["Ta", 0.3549, 0.3656, 0.6488], ["O", 0.6761, 0.6637, 0.5078], ["O", 0.8234, 0.5796, 0.3511], ["O", 0.6971, 0.3394, 0.4244], ["O", 0.4923, 0.0905, 0.4401], ["O", 0.9338, 0.977, 0.7129], ["O", 0.1474, 0.675, 0.6976], ["Ta", 0.6044, 0.7071, 0.5672], ["O", 0.4424, 0.1941, 0.5265], ["Sc", 0.2047, 0.2205, 0.4606], ["O", 0.1586, 0.5392, 0.4887], ["O", 0.4638, 0.7322, 0.505], ["Ta", 0.2971, 0.6926, 0.3546], ["O", 0.9645, 0.953, 0.6132], ["Ta", 0.8938, 0.8895, 0.4399], ["O", 0.9537, 0.4521, 0.2776], ["Ta", 0.1282, 0.9402, 0.8209], ["O", 0.7537, 0.6381, 0.7448], ["O", 0.0135, 0.2833, 0.6842], ["O", 0.4901, 0.2309, 0.7254], ["O", 0.8367, 0.2047, 0.4581], ["O", 0.8746, 0.9793, 0.4978], ["Sc", 0.6649, 0.5457, 0.8136], ["O", 0.8765, 0.3208, 0.3629], ["O", 0.5016, 0.8583, 0.2297], ["O", 0.2628, 0.1571, 0.6177], ["Ta", 0.0733, 0.6569, 0.6111], ["O", 0.5863, 0.4841, 0.4224], ["O", 0.19, 0.7981, 0.8215], ["Sc", 0.4798, 0.6481, 0.7306], ["O", 0.8685, 0.964, 0.3651], ["O", 0.7294, 0.1088, 0.6777], ["O", 0.1992, 0.3422, 0.6007], ["O", 0.1615, 0.9115, 0.7368], ["O", 0.2884, 0.8893, 0.5176], ["Sc", 0.4081, 0.213, 0.3235], ["O", 0.4254, 0.553, 0.5876], ["O", 0.1441, 0.5138, 0.3732], ["O", 0.8496, 0.0602, 0.7946], ["O", 0.9492, 0.7588, 0.4574], ["O", 0.302, 0.6393, 0.2795], ["O", 0.767, 0.5136, 0.8661], ["O", 0.3542, 0.4359, 0.4882], ["O", 0.1907, 0.1121, 0.3161], ["Ta", 0.8625, 0.2528, 0.2897], ["O", 0.0955, 0.287, 0.5105], ["Sc", 0.6323, 0.567, 0.3415], ["O", 0.6441, 0.8217, 0.7089], ["O", 0.4729, 0.1014, 0.6109], ["O", 0.7046, 0.7576, 0.4098], ["O", 0.0901, 0.389, 0.7731], ["Sc", 0.7866, 0.9415, 0.6484], ["Ta", 0.61, 0.2886, 0.5778], ["O", 0.1448, 0.9708, 0.8958], ["Sc", 0.6846, 0.1571, 0.3982], ["O", 0.4643, 0.3915, 0.811], ["O", 0.3624, 0.2345, 0.412], ["O", 0.8958, 0.1431, 0.596], ["Ta", 0.1354, 0.4878, 0.7103], ["O", 0.5935, 0.6967, 0.8092], ["O", 0.6528, 0.7445, 0.3043], ["Sc", 0.5131, 0.6096, 0.4509], ["O", 0.9956, 0.6339, 0.5447], ["Sc", 0.0193, 0.3724, 0.439], ["O", 0.5747, 0.0281, 0.5264], ["Sc", 0.7793, 0.0942, 0.5247], ["Sc", 0.7838, 0.5469, 0.4547], ["Sc", 0.0335, 0.1802, 0.7513], ["O", 0.9977, 0.1962, 0.2875], ["Ta", 0.3593, 0.2261, 0.7743], ["Sc", 0.5448, 0.0423, 0.2786], ["Sc", 0.116, 0.7022, 0.4759], ["O", 0.3461, 0.0816, 0.8164], ["O", 0.0779, 0.0319, 0.4181], ["O", 0.9646, 0.539, 0.4296], ["Ta", 0.0536, 0.1252, 0.3491], ["O", 0.9346, 0.8438, 0.8171], ["O", 0.1169, 0.2745, 0.398], ["O", 0.2982, 0.5065, 0.6812], ["O", 0.174, 0.0703, 0.5223], ["O", 0.6636, 0.4079, 0.5158], ["O", 0.9878, 0.4697, 0.6503], ["O", 0.4709, 0.8686, 0.3312], ["O", 0.1806, 0.8677, 0.6164], ["O", 0.668, 0.8962, 0.5807], ["O", 0.15, 0.1252, 0.7971], ["O", 0.7092, 0.3309, 0.6515], ["O", 0.2958, 0.7844, 0.4251], ["O", 0.7815, 0.2747, 0.5665], ["Sc", 0.712, 0.5512, 0.6722], ["Ta", 0.2901, 0.0304, 0.568], ["Ta", 0.6431, 0.8594, 0.3545], ["O", 0.7248, 0.1816, 0.2386], ["O", 0.2563, 0.2596, 0.7117], ["Sc", 0.5463, 0.1132, 0.6873], ["O", 0.7244, 0.0599, 0.3281], ["O", 0.7049, 0.7007, 0.6255], ["O", 0.6104, 0.9395, 0.4265], ["O", 0.5315, 0.3877, 0.6135], ["Ta", 0.2638, 0.8072, 0.7527], ["Ta", 0.8577, 0.2678, 0.6383], ["H", 0.2237, 0.5578, 0.2638], ["H", 0.4292, 0.7662, 0.2447], ["H", 0.304, 0.0336, 0.2375], ["H", 0.5544, 0.8405, 0.2033], ["H", 0.8277, 0.0919, 0.827], ["H", 0.8541, 0.5376, 0.883], ["H", 0.2384, 0.0236, 0.9098], ["H", 0.5408, 0.7066, 0.8379]]}, "structure_after_r2scan": {"lattice_angstrom": [[11.0, 0.0, 0.0], [-5.5, 9.526, 0.0], [0.0, 0.0, 25.009]], "sites_fractional": [["Mo", 0.1953, 0.7087, 0.0672], ["S", 0.8627, 0.3754, 0.0049], ["S", 0.8622, 0.3754, 0.1299], ["Mo", 0.3633, 0.0428, 0.068], ["S", 0.0288, 0.7089, 0.0049], ["S", 0.0291, 0.7082, 0.1301], ["Mo", 0.1961, 0.2098, 0.0685], ["S", 0.8637, 0.8753, 0.0047], ["S", 0.8622, 0.875, 0.1298], ["Mo", 0.3622, 0.5415, 0.0674], ["S", 0.0301, 0.2091, 0.0053], ["S", 0.0277, 0.2084, 0.1304], ["Mo", 0.5287, 0.875, 0.0668], ["S", 0.1954, 0.5416, 0.0051], ["S", 0.1956, 0.5422, 0.1299], ["Mo", 0.5293, 0.3754, 0.0677], ["S", 0.1969, 0.0443, 0.0067], ["S", 0.1962, 0.042, 0.1307], ["Mo", 0.6964, 0.7086, 0.067], ["S", 0.3621, 0.3747, 0.0054], ["S", 0.3633, 0.3763, 0.1305], ["Mo", 0.8628, 0.0416, 0.0671], ["S", 0.5289, 0.7078, 0.0046], ["S", 0.5297, 0.7084, 0.1289], ["Mo", 0.6961, 0.2089, 0.0673], ["S", 0.3617, 0.8761, 0.0047], ["S", 0.3622, 0.875, 0.1294], ["Mo", 0.8625, 0.542, 0.0674], ["S", 0.5292, 0.209, 0.0052], ["S", 0.5305, 0.2093, 0.1303], ["Mo", 0.0294, 0.8753, 0.0677], ["S", 0.6956, 0.5412, 0.0049], ["S", 0.6963, 0.5426, 0.1299], ["Mo", 0.0287, 0.3752, 0.0676], ["S", 0.6961, 0.0422, 0.0046], ["S", 0.6955, 0.041, 0.1289], ["O", 0.1359, 0.7254, 0.3352], ["O", 0.5747, 0.188, 0.3356], ["O", 0.2929, 0.6369, 0.7564], ["O", 0.4985, 0.4124, 0.3094], ["O", 0.3897, 0.0823, 0.2597], ["Sc", 0.0624, 0.1176, 0.5787], ["Sc", 0.7795, 0.8325, 0.7668], ["O", 0.9091, 0.6652, 0.6478], ["Ta", 0.2297, 0.4578, 0.5442], ["Sc", 0.04, 0.8931, 0.6651], ["Ta", 0.9752, 0.5493, 0.3461], ["O", 0.4545, 0.6686, 0.3815], ["Ta", 0.5184, 0.2773, 0.4558], ["O", 0.4236, 0.9269, 0.7281], ["Ta", 0.4655, 0.9113, 0.4733], ["O", 0.1478, 0.5313, 0.5961], ["O", 0.4969, 0.4696, 0.7044], ["Ta", 0.3436, 0.3231, 0.6614], ["O", 0.673, 0.66, 0.5082], ["O", 0.8272, 0.5835, 0.344], ["O", 0.7015, 0.3437, 0.4307], ["O", 0.4891, 0.0949, 0.4372], ["O", 0.9231, 0.9633, 0.7125], ["O", 0.1486, 0.6665, 0.6905], ["Ta", 0.5965, 0.7137, 0.5637], ["O", 0.4279, 0.1846, 0.527], ["Sc", 0.2026, 0.2167, 0.4627], ["O", 0.1632, 0.5371, 0.4901], ["O", 0.4883, 0.7576, 0.4978], ["Ta", 0.3003, 0.6981, 0.3532], ["O", 0.9357, 0.9314, 0.6111], ["Ta", 0.8908, 0.8881, 0.4408], ["O", 0.9659, 0.4575, 0.2774], ["Ta", 0.1, 0.8994, 0.8225], ["O", 0.7458, 0.6266, 0.7414], ["O", 0.0105, 0.2679, 0.6805], ["O", 0.4255, 0.1984, 0.7115], ["O", 0.8432, 0.2125, 0.4582], ["O", 0.8698, 0.9771, 0.4987], ["Sc", 0.6404, 0.5128, 0.8049], ["O", 0.878, 0.3283, 0.3626], ["O", 0.5208, 0.8696, 0.2288], ["O", 0.2156, 0.0897, 0.6283], ["Ta", 0.044, 0.6328, 0.6124], ["O", 0.5926, 0.4867, 0.4244], ["O", 0.1587, 0.7574, 0.8175], ["Sc", 0.4646, 0.6315, 0.728], ["O", 0.8684, 0.9669, 0.3668], ["O", 0.7164, 0.0938, 0.6793], ["O", 0.232, 0.3183, 0.6005], ["O", 0.1376, 0.8867, 0.7366], ["O", 0.2867, 0.8801, 0.5173], ["Sc", 0.4102, 0.2175, 0.3249], ["O", 0.4092, 0.5824, 0.5788], ["O", 0.1501, 0.5187, 0.3722], ["O", 0.8336, 0.0356, 0.7961], ["O", 0.9467, 0.7579, 0.4587], ["O", 0.3096, 0.6521, 0.2776], ["O", 0.75, 0.4826, 0.8548], ["O", 0.3468, 0.4292, 0.4877], ["O", 0.192, 0.1099, 0.3183], ["Ta", 0.8689, 0.2577, 0.2897], ["O", 0.0879, 0.2714, 0.5154], ["Sc", 0.638, 0.5744, 0.3423], ["O", 0.6317, 0.808, 0.7106], ["O", 0.4562, 0.0815, 0.6107], ["O", 0.7022, 0.7588, 0.41], ["O", 0.0708, 0.3736, 0.7701], ["Sc", 0.77, 0.929, 0.6503], ["Ta", 0.5958, 0.2693, 0.5784], ["O", 0.1243, 0.9219, 0.8974], ["Sc", 0.6884, 0.1667, 0.398], ["O", 0.4447, 0.3448, 0.8127], ["O", 0.3625, 0.2384, 0.4129], ["O", 0.8909, 0.1403, 0.5963], ["Ta", 0.1251, 0.4704, 0.707], ["O", 0.5727, 0.6643, 0.8056], ["O", 0.6561, 0.7529, 0.3039], ["Sc", 0.5072, 0.6047, 0.4505], ["O", 0.9832, 0.6154, 0.5423], ["Sc", 0.0218, 0.378, 0.4368], ["O", 0.5763, 0.0454, 0.5248], ["Sc", 0.7807, 0.0989, 0.5239], ["Sc", 0.7856, 0.5461, 0.4646], ["Sc", 0.0159, 0.1622, 0.7527], ["O", 0.0018, 0.1981, 0.2894], ["Ta", 0.3257, 0.1832, 0.7772], ["Sc", 0.551, 0.0505, 0.2785], ["Sc", 0.1186, 0.6991, 0.4752], ["O", 0.3269, 0.0366, 0.8119], ["O", 0.0765, 0.0304, 0.4195], ["O", 0.9666, 0.5436, 0.4284], ["Ta", 0.0557, 0.1254, 0.3508], ["O", 0.9089, 0.8086, 0.82], ["O", 0.118, 0.2749, 0.4], ["O", 0.2895, 0.4753, 0.6813], ["O", 0.1646, 0.0586, 0.5245], ["O", 0.6507, 0.4012, 0.5209], ["O", 0.9526, 0.4521, 0.6644], ["O", 0.4745, 0.8773, 0.3322], ["O", 0.1646, 0.836, 0.6108], ["O", 0.6616, 0.9009, 0.5811], ["O", 0.1268, 0.0912, 0.8035], ["O", 0.6836, 0.305, 0.6541], ["O", 0.2995, 0.7885, 0.4247], ["O", 0.7777, 0.2757, 0.5699], ["Sc", 0.6975, 0.5436, 0.6689], ["Ta", 0.2781, 0.0116, 0.5672], ["Ta", 0.6459, 0.8654, 0.3551], ["O", 0.732, 0.1899, 0.2385], ["O", 0.2182, 0.2289, 0.7205], ["Sc", 0.5296, 0.1004, 0.6865], ["O", 0.7283, 0.0668, 0.3275], ["O", 0.6752, 0.6868, 0.6261], ["O", 0.6205, 0.9563, 0.425], ["O", 0.511, 0.3652, 0.6156], ["Ta", 0.2476, 0.7898, 0.7495], ["Ta", 0.8455, 0.2551, 0.6413], ["H", 0.2301, 0.5765, 0.2597], ["H", 0.4427, 0.7794, 0.2433], ["H", 0.2965, 0.0264, 0.2456], ["H", 0.5954, 0.851, 0.22], ["H", 0.8134, 0.0615, 0.8301], ["H", 0.8468, 0.5296, 0.8654], ["H", 0.215, 0.962, 0.9144], ["H", 0.5239, 0.6744, 0.8358]]}, "definitions": "The barrier for holes is the channel's valence edge less the insulator's, and that for electrons is the insulator's conduction edge less the channel's. By our own rule, the glass's valence edge passes over one filled level for every 20 anions, which in oxides usually puts it 0.2 to 0.7 eV under the highest, and with nitrogen can put it further. Its conduction edge passes over up to as many empty levels that are spread over fewer than ten atoms.", "run_times": ["r²SCAN and HSE06 on the channel in our DFT code, 2 runs (3 to 12 atoms): 8 to 30 s each on 16 vCPUs (AMD EPYC, Intel Xeon).", "melt, quench and vibrations of the glass with PET-MAD, 6 runs (102 atoms): 1,487 to 1,581 s each on 4 vCPUs (AMD EPYC).", "r²SCAN relaxation of the glass in our DFT code, 6 runs (102 atoms): 207 to 460 s each on 16 vCPUs (AMD EPYC).", "levels of the glass in our DFT code, once with HSE06 and twice with dielectric-dependent PBE0, 6 runs (102 atoms): 228 to 411 s each on 16 vCPUs (AMD EPYC).", "melt and quench of the film with PET-MAD, 16 runs (126 atoms): 1,460 to 3,200 s each on 4 vCPUs (AMD EPYC).", "relaxation of the sheet on the film with PET-MAD and D3, 16 runs (162 atoms): 313 to 910 s each on 4 vCPUs (AMD EPYC).", "r²SCAN+rVV10 relaxation of the stack in our DFT code, 15 runs (162 atoms): 59 to 222 s each on 16 vCPUs (AMD EPYC, Intel Xeon).", "r²SCAN+rVV10 relaxation of the stack in our DFT code, with no result as it stopped with an error, 2 runs: 212 to 232 s each on 16 vCPUs (Intel Xeon)."]}